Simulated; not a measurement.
{"formula": "Na4Ag3BaF12", "space_group": "Im-3", "property": "Bader charges", "method": {"name": "r²SCAN, with Bader's analysis of the density", "program": "our DFT code", "known_error": "In our tests on over 100 crystals, our DFT code's and VASP's mean charges of an element differed by 0.01 e in the median, and by about 0.3 e at most, in perchlorates, where our DFT code's match a calculation with all the electrons."}, "notes": ["A Bader charge is not an oxidation state: in a salt it's usually smaller, and in an alloy it also counts how the atoms share the space.", "Our own script averages the atoms' charges, and gives any maximum of the density on a bond between two like atoms of a non-metal or metalloid to those atoms.", "The remaining notes are on the crystal's structure and ground state.", "r²SCAN can choose the wrong magnetic order, or give one to a crystal that really has none."], "caution": "The crystal's structure or ground state is in some doubt; see the notes after the results.", "structure": {"cell": {"a": 8.236}, "sites": [["Na", "8c", 0.25, 0.25, 0.25], ["Ag", "6b", 0, 0.5, 0.5], ["Ba", "2a", 0, 0, 0], ["F", "24g", 0, 0.1655, 0.3071]], "relaxed_in": "r²SCAN", "starting_structure": "a calculated one from the Alexandria database"}, "values": {"mean_charges_e": {"Na": 0.89, "Ag": 1.21, "Ba": 1.74, "F": -0.75}, "mean_basin_volumes_Å3": {"Na": 7.3, "Ag": 17.6, "Ba": 23.0, "F": 14.5}}, "ground_state": {"method": "r²SCAN", "program": "our DFT code", "energy_above_hull_meV_per_atom": 0, "magnetic_order": "ferromagnetic", "kind_of_order_is_decided_in_this_method": false}, "notes_on_the_results": {"notes": ["The remaining notes are on the crystal's structure and ground state.", "The magnetic order is undecided, since the lowest states are too close to rank with confidence.", "Without a U, the gap in r²SCAN of a compound with moments on an open d shell can be several times too narrow."]}, "run_times": {"this_property": ["Our DFT code, r²SCAN single point with Bader charges (20 atoms, 6×6×6 k-mesh, spin-polarised): 19 s on 16 vCPUs (Intel Xeon)."]}}